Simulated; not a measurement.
{"formula": "Mg15Ag", "space_group": "P-6m2", "property": "orbital make-up of the electronic states", "method": {"name": "r²SCAN, with Löwdin's projections of the states", "program": "our DFT code", "known_error": "In our tests on 61 crystals, our DFT code and VASP agreed within 0.05 eV on a centre and 1 point on a share nine times in ten, but another choice of orbitals often changes a share by 10 to 60% of itself, and typically moves a centre by 0.1 eV, or by 0.3 for an early metal's d and 0.7 for a metal's p."}, "notes": ["Our DFT code projects the states on free atoms' orbitals, made orthogonal by Löwdin's method, and our own script averages over energy, so counts and shares are approximate.", "A shell's centre is the mean energy of the middle 80% of its filled states, over all its element's atoms, and its marks are the means around their 10% and 90% points. Its count includes its share of the bonds, so a formally empty shell has one too.", "Energies are from the Fermi level, and states are counted down to −12 eV. A shell may have gaps between its marks, so its centre is a mean and needn't be a level. Weight in a distant band can pull a mark far out, and the centre too.", "Densities of states are of both spins, and are converged to about 5%, except beside narrow peaks and in dips. Those at the Fermi level are averaged over about 0.1 eV, so beside a steep edge they take in its tail."], "caution": "Some of these results are doubtful; see the notes after them.", "values": {"filled_shells": {"Ag 4d": {"electrons_per_atom": 9.9, "centre_eV": -5.15, "lower_mark_eV": -5.4, "upper_mark_eV": -4.7}}, "states_at_the_fermi_level_per_eV_per_atom": 0.35, "mean_states_per_eV_per_atom_in_ranges_from_the_fermi_level": {"−1.5 to 0 eV": 0.36, "−0.3 to 0 eV": 0.3, "0 to 0.3 eV": 0.33, "0 to 1.5 eV": 0.41}, "shares_at_the_fermi_level_percent": {"Ag 4d": 1, "the rest": 99}, "states_at_the_fermi_level_per_eV_per_atom_of_its_element": {"Ag 4d": 0.029}}, "structure": {"cell": {"a": 6.301, "c": 10.164}, "sites": [["Mg", "1a", 0, 0, 0], ["Mg", "2h", "1/3", "2/3", 0.2465], ["Mg", "3j", 0.5013, 0.4987, 0], ["Mg", "3k", 0.498, 0.502, 0.5], ["Mg", "6n", 0.8355, 0.1645, 0.2564], ["Ag", "1b", 0, 0, 0.5]], "relaxed_in": "r²SCAN", "starting_structure": "a calculated one, made by putting other elements into a structure from the Materials Project or the Crystallography Open Database and relaxing it with the learned potential PET-OMat"}, "ground_state": {"method": "r²SCAN", "program": "our DFT code", "energy_above_hull_meV_per_atom": 17, "magnetic_order": "none"}, "notes_on_the_results": {"notes": ["Within 1.5 eV of the Fermi level the density of states, per eV and atom and averaged over about 0.1 eV, is highest (0.52) at +1.10 eV. Within 1.5 eV of the Fermi level it is lowest (0.29) at −0.25 eV.", "The rest of the states lies in shells that aren't named, such as most elements' outer s, or in no orbital, as between the atoms. At the Fermi level it is so large that the named shells are a poor description. Most metals' empty p shells aren't projected on, so their neighbours' counts and shares take in part of that weight."]}, "run_times": {"this_property": ["Our DFT code, r²SCAN single point with density of states (16 atoms, 196 k-points, 1,008-point k-mesh for the density of states): 29 s on 16 vCPUs (AMD EPYC)."]}}